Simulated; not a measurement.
{"material": "amorphous B₄₉N₂₇Si₁₈C₆ at 2.467 g/cm³", "family": "covalent amorphous films", "design": {"base": "B", "second": "N", "second_percent": 27, "third": "C", "third_percent": 6, "fourth": "Si", "fourth_percent": 18, "packing": 86}, "nominal_atomic_percent": {"B": 49.0, "C": 6.0, "N": 27.0, "Si": 18.0}, "method": "One cell of this glass, which learned potentials quenched from the melt and DFT then relaxed. One cell's values scatter about the glass's. Springs hindered gas molecules from forming while it was hot, and where there is Si they also hinder any O from bonding to C or H. The density is an input. So fast a quench leaves far more dangling bonds than a real film has, and the composition may really crystallise or unmix. VASP then calculated the cells in r²SCAN+rVV10 at one k-point, without spin. A learned potential proposes how the ions follow a strain or a field, and directions in which it slides are pinned. That can leave one cell's modulus a fifth too high. The moduli are Voigt's averages, an upper bound. Neighbours are counted within 0.4 Å of the sum of their covalent radii but not across four-membered rings, and their means are over the atoms other than hydrogen. The mean bond length averages each kind of bond's median, and leaves out bonds to hydrogen. The formation energy is from the elements' crystals and molecules, with no correction. The electrons' responses are plain r²SCAN's. The spectrum is of independent electrons on a finer mesh, with the empty bands raised by HSE06's shift. The index is at 633 nm, from ε∞ in a finite field, with that spectrum's dispersion.", "check_against_measurements": {"summary": "Against measurements on deposited films, at their measured densities, this method's mean error, and its root-mean-square error in a change, were: Young's modulus 15% high and 31% (9 cases, and 4 with no value); index 31% high and 76% (10 cases, and 7 with no value); dielectric constant κ 4% low and 23% (13 cases, and 1 with no value). Over amorphous materials of all sorts, they were 1% high and 2% for 50 bond lengths, and 1% high and 13% for 53 coordination numbers. The index did no better than predicting no change. No formation energy or thermal conductivity was compared.", "properties": {"Young's modulus": {"bar": "missed, with an error in a change of 31%, against a bar of 22% and 143% for predicting no change", "least_change_taken_as_resolved": "37%"}, "dielectric constant κ": {"bar": "missed, with an error in a change of 23%, against a bar of 15% and 40% for predicting no change", "least_change_taken_as_resolved": "27%"}, "mean bond length": {"bar": "missed, with an error in a change of 2.7% among films, against a bar of 2% and 22% for predicting no change", "least_change_taken_as_resolved": "4%"}, "mean coordination number": {"bar": "missed, with an error in a change of 13% (15% among films), against a bar of 10% and 69% for predicting no change", "least_change_taken_as_resolved": "17%"}}, "failed": {"refractive index": "an error in a change of 76%, against a bar of 3.5% and 18% for predicting no change"}}, "atoms_in_the_cell": {"B": 49, "C": 6, "N": 27, "Si": 18}, "density_g_per_cm3": 2.467, "youngs_modulus_gpa": 226.162, "mean_coordination": 3.94, "mean_bond_length_angstrom": 1.734, "formation_energy_ev_per_atom": -0.329, "pressure_gpa": -0.323, "bulk_modulus_gpa": 154.315, "shear_modulus_gpa": 90.051, "hse06_gap_between_levels_at_gamma_ev": 0.801, "failures": ["It gave no response to a field. Its ε∞ was very uneven or far too large, as a level in the gap can make it, and is left out."], "structure_from_the_learned_potential": {"cubic_cell_side_angstrom": 10.0, "positions_angstrom": {"B": [[9.643, 0.658, 9.932], [4.744, 2.399, 5.797], [9.474, 9.2, 6.983], [9.266, 4.723, 4.753], [1.375, 9.733, 6.784], [9.157, 9.825, 5.351], [6.511, 7.061, 3.708], [3.098, 2.13, 5.828], [1.671, 1.323, 6.022], [3.963, 4.018, 1.069], [7.919, 3.947, 5.613], [5.255, 9.101, 7.334], [7.579, 3.682, 7.361], [5.001, 3.956, 5.211], [0.473, 1.367, 7.279], [4.695, 3.663, 7.0], [4.812, 8.668, 3.719], [8.659, 3.889, 8.767], [0.868, 9.554, 0.413], [0.165, 5.852, 5.81], [3.563, 3.453, 4.865], [7.839, 2.989, 2.782], [8.013, 8.958, 3.232], [9.949, 3.374, 0.227], [8.954, 0.86, 6.717], [0.455, 8.685, 5.731], [6.054, 4.568, 7.822], [4.049, 4.796, 9.597], [3.509, 8.89, 0.194], [1.072, 0.044, 4.986], [7.123, 5.196, 6.579], [1.363, 7.044, 3.899], [9.5, 2.914, 4.637], [0.95, 4.615, 4.548], [7.437, 1.43, 9.494], [2.878, 9.347, 7.282], [5.356, 5.17, 6.334], [8.162, 2.834, 0.182], [0.018, 1.569, 5.557], [1.884, 7.822, 1.58], [1.575, 9.635, 3.425], [2.042, 3.222, 4.636], [7.483, 7.287, 1.334], [5.367, 2.539, 2.431], [9.612, 8.864, 1.384], [6.445, 4.838, 4.995], [4.254, 0.377, 1.897], [6.087, 2.832, 7.74], [6.681, 9.016, 5.308]], "C": [[6.164, 1.574, 8.626], [5.627, 5.195, 9.236], [9.109, 5.431, 8.706], [5.626, 7.918, 4.721], [8.746, 8.132, 7.738], [9.556, 2.002, 0.754]], "N": [[4.188, 1.686, 2.561], [4.21, 0.166, 0.458], [0.166, 4.612, 1.106], [9.056, 2.394, 3.364], [7.907, 9.353, 4.623], [1.586, 8.193, 2.976], [2.063, 8.868, 0.523], [6.673, 5.676, 3.812], [6.755, 7.821, 0.08], [5.3, 3.647, 1.532], [5.411, 7.695, 7.578], [6.23, 9.704, 6.478], [4.256, 9.238, 2.732], [9.025, 9.626, 2.419], [7.26, 7.842, 2.71], [2.712, 3.727, 1.8], [0.979, 7.249, 5.383], [6.606, 2.266, 3.129], [9.013, 7.658, 0.809], [4.051, 9.827, 7.815], [2.0, 6.5, 1.068], [7.677, 5.703, 1.345], [1.938, 6.485, 8.032], [8.287, 0.239, 9.586], [1.508, 0.889, 2.572], [1.415, 5.662, 3.524], [4.003, 7.637, 9.786]], "Si": [[2.399, 7.381, 6.634], [6.562, 2.532, 4.86], [4.752, 6.988, 6.141], [2.864, 6.357, 9.542], [9.221, 5.893, 0.431], [2.611, 2.311, 2.837], [0.718, 5.236, 7.672], [5.518, 7.069, 9.198], [7.035, 1.167, 6.947], [1.003, 2.98, 8.419], [8.099, 8.532, 9.318], [8.057, 4.988, 3.015], [9.796, 1.234, 2.392], [8.569, 6.413, 7.211], [1.614, 5.056, 1.91], [3.321, 3.195, 8.534], [4.416, 1.111, 9.016], [6.648, 4.348, 0.613]]}}, "structure_relaxed_by_dft": {"cubic_cell_side_angstrom": 10.0, "positions_angstrom": {"B": [[9.654, 0.642, 9.823], [4.768, 2.304, 5.791], [9.418, 9.15, 6.961], [9.172, 4.602, 4.804], [1.909, 9.31, 6.436], [9.308, 9.821, 5.327], [6.518, 7.067, 3.764], [3.327, 1.693, 6.025], [1.832, 0.986, 6.253], [3.945, 4.093, 1.091], [7.852, 3.954, 5.682], [5.355, 9.245, 7.417], [7.584, 3.642, 7.428], [4.774, 3.89, 5.266], [0.478, 1.582, 7.226], [4.671, 3.517, 7.066], [4.845, 8.694, 3.887], [8.685, 3.91, 8.794], [0.839, 9.541, 0.337], [0.032, 5.871, 5.737], [3.264, 3.122, 5.046], [7.928, 2.946, 2.789], [8.058, 8.955, 3.254], [9.854, 3.399, 0.16], [9.103, 0.904, 6.668], [0.566, 8.572, 5.788], [5.993, 4.484, 7.873], [4.013, 4.83, 9.624], [3.496, 8.897, 0.196], [1.149, 9.94, 4.932], [6.983, 5.154, 6.598], [1.268, 7.025, 3.797], [0.009, 3.01, 4.354], [0.778, 4.626, 4.383], [7.434, 1.347, 9.575], [3.184, 0.228, 6.999], [5.243, 5.118, 6.359], [8.112, 2.871, 0.234], [0.34, 1.497, 5.489], [1.81, 7.834, 1.484], [1.615, 9.617, 3.361], [1.742, 3.156, 4.524], [7.466, 7.313, 1.353], [5.376, 2.568, 2.413], [9.613, 8.866, 1.351], [6.327, 4.784, 5.011], [4.236, 0.344, 2.067], [6.135, 2.733, 7.821], [6.794, 9.061, 5.407]], "C": [[6.122, 1.756, 8.966], [5.597, 5.205, 9.232], [9.05, 5.484, 8.695], [5.729, 7.947, 4.826], [8.648, 8.149, 7.699], [9.546, 1.971, 0.639]], "N": [[4.211, 1.719, 2.615], [4.228, 0.111, 0.644], [0.112, 4.585, 1.055], [9.175, 2.38, 3.322], [8.025, 9.335, 4.662], [1.522, 8.171, 2.896], [2.061, 8.9, 0.471], [6.581, 5.644, 3.829], [6.712, 7.833, 0.112], [5.282, 3.715, 1.576], [5.425, 7.796, 7.604], [6.353, 9.837, 6.555], [4.147, 9.271, 2.99], [9.018, 9.632, 2.395], [7.281, 7.831, 2.762], [2.685, 3.746, 1.804], [0.88, 7.128, 5.281], [6.652, 2.247, 3.064], [8.969, 7.669, 0.789], [4.193, 0.008, 7.984], [1.876, 6.503, 0.961], [7.651, 5.713, 1.369], [1.89, 6.541, 7.963], [8.271, 0.203, 9.567], [1.54, 0.887, 2.495], [1.29, 5.646, 3.416], [3.971, 7.632, 9.783]], "Si": [[2.379, 7.376, 6.517], [6.488, 2.581, 4.755], [4.775, 7.018, 6.2], [2.831, 6.364, 9.49], [9.186, 5.918, 0.425], [2.598, 2.301, 2.782], [0.629, 5.357, 7.665], [5.49, 7.082, 9.207], [7.193, 1.415, 6.681], [0.973, 3.092, 8.396], [8.051, 8.512, 9.316], [7.959, 4.981, 3.014], [9.822, 1.191, 2.3], [8.434, 6.424, 7.214], [1.562, 5.051, 1.821], [3.313, 3.223, 8.647], [4.408, 1.177, 9.296], [6.604, 4.382, 0.616]]}}, "run_times": ["melt and quenches on learned NEPs in LAMMPS, and an anneal on PET-MAD-S 1.6, 6 runs (100 atoms): 6,175 to 6,387 s each on 4 vCPUs (AMD EPYC).", "r²SCAN+rVV10 relaxation in VASP, 6 runs (100 atoms): 437 to 1,070 s each on 16 vCPUs (AMD EPYC, Intel Xeon).", "r²SCAN response to a field in VASP, with no result: 64 s on 16 vCPUs (AMD EPYC).", "r²SCAN+rVV10 elastic constants in VASP, 6 runs (100 atoms): 476 to 1,314 s each on 16 vCPUs (AMD EPYC, Intel Xeon).", "HSE06 levels in VASP, 4 runs (100 atoms): 56 to 113 s each on 16 vCPUs (AMD EPYC).", "r²SCAN optical spectrum in VASP, 4 runs (100 atoms): 206 to 463 s each on 16 vCPUs (AMD EPYC, Intel Xeon).", "r²SCAN response to a field in VASP, 3 runs (100 atoms): 968 to 1,512 s each on 16 vCPUs (AMD EPYC).", "r²SCAN+rVV10 force constants in VASP, 3 runs (100 atoms): 589 to 650 s each on 16 vCPUs (AMD EPYC, Intel Xeon)."]}